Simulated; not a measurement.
{"formula": "MgCdSe2", "space_group": "R3m", "property": "point defect", "of": {"defect": "Mg on Cd's site"}, "method": {"name": "HSE06 supercell at one k-point, with the atoms held where r²SCAN+rVV10 left them after a search in PBEsol, and corrected for its size", "program": "VASP 6.6.1, with our DFT code for the band gap and the permittivities, and pydefect 0.10.1 for the correction"}, "notes": ["Charges from +2 to −2 were calculated, in a supercell of 48 atoms whose images lie 11.3 Å apart. There, at one mean-value k-point, away from Γ, VASP relaxed 17 defect structures with PBEsol, and then, with r²SCAN+rVV10, the best at each charge that the defect held. A relaxation stops, often at its first step in the second functional, once it is predicted to gain under 4 meV more in the first or 8 meV in the second, and that gain is counted. One that runs out of steps may have up to 50 meV left. The size correction (after Kumagai and Oba) uses a static permittivity of 7.9 to 8.1 by axis.", "VASP then ran HSE06 on one of the defect's structures and on the perfect cell, with the atoms held. Those are the states that were stable in r²SCAN or might become so, and the hybrid hasn't tested any other charge. The valence-band top is the perfect cell's highest level, moved by r²SCAN's step from its k-point to the true top, and the gap of 2.3 eV is HSE06's by our DFT code.", "An electron that might trap itself beside it wasn't sought. Only the nearest neighbours are listed, so longer bonds may be left out.", "The remaining notes are on the crystal's structure and ground state.", "The gap in r²SCAN+rVV10 is typically 20 to 30% too narrow, by our tests."], "caution": "Some of these results are doubtful; see the notes after them.", "structure": {"cell": {"a": 4.256, "c": 20.802}, "sites": [["Mg", "3a", 0, 0, 0], ["Cd", "3a", 0, 0, 0.4979], ["Se", "3a", 0, 0, 0.3709], ["Se", "3a", 0, 0, 0.8768]], "relaxed_in": "r²SCAN+rVV10", "starting_structure": "a calculated one from the Alexandria database"}, "values": {"host_band_gap_eV": 2.31, "stable_charges": [0], "transition_levels": []}, "ground_state": {"method": "r²SCAN+rVV10", "program": "our DFT code", "energy_above_hull_meV_per_atom": 15, "magnetic_order": "none"}, "notes_on_the_results": {"notes": ["The defect is neutral at every Fermi level, with no level found in the gap. No positive state was found to be stable in the gap. No negative state was found to be stable in the gap.", "Counting from the valence-band top, the study from r²SCAN+rVV10's energies, in the same gap, has no level in the gap.", "At a charge of 0, it has 4 Se at 2.58 Å, where Cd had 4 Se at 2.64 Å.", "Another form of this crystal is 1 meV per atom lower, so this one may be unstable to a distortion that this supercell can't hold."], "on_the_method": {"known_error": "This sort of defect wasn't checked systematically, but donors' levels deeper than 0.1 eV were 0.3 eV from measured ones on average, and anion vacancies' 0.5 eV."}}, "run_times": {"this_property": ["Our DFT code, r²SCAN single point, 2 runs (4 atoms): 6 s (108 k-points) and 9 s (392 k-points) on 4 vCPUs (AMD EPYC).", "Our DFT code, r²SCAN single point with band energies, 3 runs (4 atoms): from 6 s (108 k-points, bands at 3 k-points) to 9 s (108 k-points, bands at 68 k-points) on 4 vCPUs, summing to 21 s.", "Our DFT code, HSE06 single point (4 atoms, 108 k-points): 11 s on 16 vCPUs (Intel Xeon).", "Our DFT code, r²SCAN DFPT Γ-point phonons, permittivity and Born charges with their ground state (4 atoms, 196 k-points, further k-points of its own for the field's response): 69 s on 4 vCPUs (Intel Xeon).", "pydefect, finite-size charge corrections, 14 runs: 1 to 2 s each on 4 vCPUs (AMD EPYC), summing to 19 s.", "Its runs, timed or not, include those on the perfect crystal, and the semilocal search for the defect's structures."]}}